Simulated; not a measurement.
{"formula": "Sc3CuIn3Si2", "space_group": "P-62m", "property": "plasma frequency and Fermi velocity", "method": {"name": "r²SCAN", "program": "The DFT code and BoltzTraP2 26.3.1", "known_error": "In our tests on 28 metals, its plasma frequencies missed the measured ones by 13% in the median and were mostly too high, most of all in the magnets Fe and FeSn, at 1.7 and 2.6 times the measured."}, "notes": ["BoltzTraP2 interpolated the bands from 126 irreducible k-points. The sums over the Fermi surface are at 300 K, without spin–orbit coupling. The plasma frequency is Drude's, unscreened. All electrons are taken to have one mean free path λ, which isn't calculated. Correlations that make electrons heavier are left out."], "structure": {"cell": {"a": 7.065, "c": 3.989}, "sites": [["Sc", "3f", 0.4045, 0, 0], ["Cu", "1a", 0, 0, 0], ["In", "3g", 0.7485, 0, 0.5], ["Si", "2d", "1/3", "2/3", 0.5]], "relaxed_in": "r²SCAN", "starting_structure": "a calculated one from the Alexandria database"}, "values": {"plasma_frequency_eV": 3.41, "rms_fermi_velocity_1e5_m_per_s": 4.32, "resistivity_times_mean_free_path_1e-16_ohm_m2": 18.8, "lowest_plasma_frequency_eV": 2.9, "highest_plasma_frequency_eV": 3.64, "resistivity_times_mean_free_path_along_best_axis_1e-16_ohm_m2": 16.5, "resistivity_times_mean_free_path_along_worst_axis_1e-16_ohm_m2": 26.0}, "ground_state": {"method": "r²SCAN", "program": "dft", "energy_above_hull_meV_per_atom": 138, "magnetic_order": "none"}, "notes_on_the_results": {"notes": ["The plasma frequency is 3.64 eV in the ab plane and 2.90 along c, with a root mean square of 3.41. On their own k-mesh, these sums have 0.46 states per eV and atom at the Fermi level.", "The resistivity times λ is 16.5 × 10⁻¹⁶ Ω m² in the ab plane and 26.0 along c, with a harmonic mean of 18.8."]}, "run_times": {"this_property": ["r²SCAN single point with band energies (9 atoms, 360 k-points, bands at 56 k-points): 12 s on 4 vCPUs (AMD EPYC).", "r²SCAN single point with band energies, 2 runs (9 atoms, 360 k-points): 10 s (bands at 320 k-points) and 22 s (bands at 126 k-points) on 16 vCPUs.", "BoltzTraP2, band interpolation and Boltzmann transport, 2 runs (9 atoms, 4 bands): 5 s (56 irreducible k-points) and 5 s (126 irreducible k-points) on 4 vCPUs (AMD EPYC).", "Together these used 10 vCPU-minutes."]}}